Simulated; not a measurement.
{"formula": "Eu3GaO6", "space_group": "Cmc2_1", "property": "electronic permittivity and Born charges", "method": {"name": "HSE06 perturbation theory, with the ions held, on the structure from r²SCAN, in its magnetic order", "program": "dft", "known_error": "In our tests of HSE06 on 15 magnetic insulators, beside four in which it gave no value or didn't finish, the electronic permittivity was typically 6% from the measured one, and no crystal's mean error was much over 10%, except in two compounds of Eu, whose values were 20 and 51% too high."}, "notes": ["The indices and the reflectance, at normal incidence, hold well below the gap and above the vibrations, and the polarisability is by Clausius and Mossotti's relation. A single permittivity is a mean over directions, and the single index and the reflectance follow from the mean electronic permittivity. The principal indices are listed lowest first, and the birefringence is their spread.", "Tensors have x along a and y in the plane of a and b, and a Born tensor is that of the atom at its site's listed position, with a row for each direction of the field. An element's sites are numbered in the structure's order.", "The structure's stability wasn't tested in HSE06.", "The remaining notes are on the crystal's structure and ground state.", "r²SCAN puts Eu's filled 4f levels too high, which narrows the gap of a compound of divalent Eu or closes it, and its volume can be 5% too small. It also binds trivalent Eu too weakly, by about 0.6 eV for each Eu atom beyond its usual error, in our test against measurement.", "Beside the open 4f shell of trivalent Ce, Eu or Yb, the gap in r²SCAN usually opens at the 4f levels, and was 4 to 8 times too narrow in our tests on five oxides.", "r²SCAN can choose the wrong magnetic order, or give one to a crystal that really has none."], "caution": "Some of these results are doubtful; see the notes after them.", "structure": {"cell": {"a": 9.028, "b": 11.371, "c": 5.489}, "sites": [["Eu", "4a", 0, 0.1053, 0], ["Eu", "8b", 0.1928, 0.3939, 0.0399], ["Ga", "4a", 0, 0.308, 0.5778], ["O", "4a", 0, 0.2859, 0.247], ["O", "4a", 0, 0.4581, 0.7134], ["O", "8b", 0.1542, 0.237, 0.7517], ["O", "8b", 0.1597, 0.0156, 0.2725]], "relaxed_in": "r²SCAN", "starting_structure": "a measured one from the Crystallography Open Database"}, "values": {"electronic_permittivity": 3.92, "refractive_index": 1.98, "principal_refractive_indices": [1.965, 1.974, 1.997], "birefringence": 0.033, "reflectance_below_the_gap": 0.108, "electronic_polarisability_Å3_per_formula_unit": 16.6, "electronic_permittivity_tensor": [[3.9, 0, 0], [0, 3.86, 0], [0, 0, 3.99]], "born_charges_e": [{"site": "Eu1", "mean": 3.78, "tensor": [[3.73, 0, 0], [0, 3.8, -0.2], [0, -0.22, 3.82]]}, {"site": "Eu2", "mean": 3.86, "tensor": [[3.96, 0.37, 0.17], [0.29, 3.81, -0.02], [0.12, -0.08, 3.82]]}, {"site": "Ga", "mean": 2.69, "tensor": [[2.42, 0, 0], [0, 2.61, -0.13], [0, -0.03, 3.03]]}, {"site": "O1", "mean": -2.32, "tensor": [[-2.1, 0, 0], [0, -2.16, 0], [0, -0.02, -2.7]]}, {"site": "O2", "mean": -2.23, "tensor": [[-2.25, 0, 0], [0, -2.42, 0.16], [0, 0.25, -2.03]]}, {"site": "O3", "mean": -2.31, "tensor": [[-2.23, 0.26, 0.09], [0.3, -2.53, -0.25], [0.22, -0.26, -2.16]]}, {"site": "O4", "mean": -2.51, "tensor": [[-2.63, -0.08, -0.27], [-0.08, -2.19, -0.16], [-0.21, -0.16, -2.71]]}]}, "ground_state": {"method": "r²SCAN", "program": "dft", "energy_above_hull_meV_per_atom": 0, "magnetic_order": "ferromagnetic"}, "notes_on_the_results": {"notes": ["Where the gap without exact exchange is narrow or closed, as it is here, HSE06's electronic permittivity can be far off.", "The remaining notes are on the crystal's structure and ground state.", "Its Eu has a moment of about 6 μB, which marks it as trivalent, or nearly so. The real trivalent ion has no moment in its ground state, since its orbital moment, which is left out here, cancels its spin. r²SCAN also puts its one empty majority-spin 4f level at or just above the Fermi level, which closes any real gap or makes it far too narrow."]}, "run_times": {"this_property": ["HSE06 single point (20 atoms, 32 k-points, spin-polarised): 75 s on 16 vCPUs (AMD EPYC).", "HSE06 DFPT permittivity and Born charges with their ground state (20 atoms, 32 k-points, further k-points of its own for the field's response, spin-polarised): 23 min on 32 vCPUs (Intel Xeon).", "Together these used 13 vCPU-hours."]}}